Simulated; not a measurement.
{"formula": "AuGaSn3", "space_group": "C2/c", "property": "plasma frequency and Fermi velocity", "method": {"name": "r²SCAN", "program": "The DFT code and BoltzTraP2 26.3.1", "known_error": "In our tests on 28 metals, its plasma frequencies missed the measured ones by 13% in the median and were mostly too high, most of all in the magnets Fe and FeSn, at 1.7 and 2.6 times the measured."}, "notes": ["BoltzTraP2 interpolated the bands from 14839 irreducible k-points. The sums over the Fermi surface are at 300 K, without spin–orbit coupling. The plasma frequency is Drude's, unscreened. All electrons are taken to have one mean free path λ, which isn't calculated. Correlations that make electrons heavier are left out.", "The remaining notes are on the crystal's structure and ground state.", "r²SCAN puts grey tin, the reference for Sn, about 0.1 eV per atom too far below white tin, the metal (against the real difference in Mehl et al., arXiv:2010.07168). So a metal's formation energy can be about 0.1 eV too high for each Sn atom, as our fit to measured intermetallics also finds, with a wide scatter. That changes its energy above the hull only where elemental Sn is a competing phase."], "structure": {"cell": {"a": 12.166, "b": 6.666, "c": 12.371, "beta": 106.23}, "sites": [["Au", "4c", 0.25, 0.25, 0], ["Au", "4e", 0, 0.2401, 0.25], ["Ga", "8f", 0.1065, 0.0705, 0.6679], ["Sn", "8f", 0.0291, 0.2768, 0.0225], ["Sn", "8f", 0.1529, 0.4269, 0.7928], ["Sn", "8f", 0.218, 0.1192, 0.3917]], "relaxed_in": "r²SCAN", "starting_structure": "a calculated one from the Alexandria database"}, "values": {"plasma_frequency_eV": 4.39, "rms_fermi_velocity_1e5_m_per_s": 6.43, "resistivity_times_mean_free_path_1e-16_ohm_m2": 17.8, "lowest_plasma_frequency_eV": 3.86, "highest_plasma_frequency_eV": 4.72, "resistivity_times_mean_free_path_along_best_axis_1e-16_ohm_m2": 15.5, "resistivity_times_mean_free_path_along_worst_axis_1e-16_ohm_m2": 21.6}, "ground_state": {"method": "r²SCAN", "program": "dft", "energy_above_hull_meV_per_atom": 123, "magnetic_order": "none"}, "notes_on_the_results": {"notes": ["The plasma frequency is 4.72 eV along b, 4.55 at 15° from [101] and 3.86 at 16° from [10−1], with a root mean square of 4.39. On their own k-mesh, these sums have 0.43 states per eV and atom at the Fermi level.", "The resistivity times λ is 15.5 × 10⁻¹⁶ Ω m² along b, 17.2 at 13° from the normal to the ab plane and 21.6 at 13° from a, with a harmonic mean of 17.8."]}, "run_times": {"this_property": ["r²SCAN single point with band energies, 36 runs (20 atoms, 100 k-points): from 45 s (bands at 141 k-points) to 5.5 min (bands at 990 k-points) on 16 vCPUs, summing to 1.7 h.", "BoltzTraP2, band interpolation and Boltzmann transport, 5 runs (20 atoms): from 3 s (8 bands, 57 irreducible k-points) to 30 s (9 bands, 2,573 irreducible k-points) on 4 vCPUs (Intel Xeon), summing to 54 s.", "BoltzTraP2, band interpolation and Boltzmann transport, 2 runs (20 atoms, 9 bands): 2.8 min (7,401 irreducible k-points) and 14 min (14,839 irreducible k-points) on 32 vCPUs.", "Together these used 37 vCPU-hours."]}}